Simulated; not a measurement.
{"formula": "K2TiBr4Cl2", "space_group": "C2/m", "property": "effective masses", "method": {"name": "r²SCAN+rVV10 without spin–orbit coupling or phonons, as the bare bands' conductivity masses, averaged over each edge's carriers at 300 K", "program": "The DFT code and BoltzTraP2 26.3.1", "known_error": "In our tests against HSE06 with spin–orbit coupling, r²SCAN's mean masses were 8% off for the electrons of 12 semiconductors and 13% off for the holes of nine, which were mostly too light."}, "notes": ["A carrier's mass is the harmonic mean over directions.", "The distance to the next band is the least at one k-point, among the states within 0.1 eV of the edge.", "Coordinates of k are in the reciprocal axes of the conventional cell.", "The remaining notes are on the crystal's structure and ground state.", "The gap of a halide in r²SCAN+rVV10 is typically 25 to 35% too narrow, by our tests."], "structure": {"cell": {"a": 12.115, "b": 7.251, "c": 7.378, "beta": 127.87}, "sites": [["K", "4i", 0.2482, 0, 0.7705], ["Ti", "2a", 0, 0, 0], ["Br", "8j", 0.0286, 0.2448, 0.2688], ["Cl", "4i", 0.2399, 0, 0.1926]], "relaxed_in": "r²SCAN+rVV10", "starting_structure": "a calculated one from the Alexandria database"}, "values": {"electron_mass_mₑ": 2.8, "electron_masses_by_direction_mₑ": {"along b": 1.6, "along c": 2.3, "normal to the bc plane": 41}, "electron_density_of_states_mass_mₑ": 4.4, "effective_density_of_conduction_states_at_300_K_per_cm3": 2.3e+20, "conduction_bottom_at": "zone-boundary point k = (1, 0, 0)", "distance_to_the_next_conduction_band_eV": 0.05, "hole_mass_mₑ": 1.3, "hole_masses_by_direction_mₑ": {"along b": 0.73, "along c": 1.0, "normal to the bc plane": 32}, "hole_density_of_states_mass_mₑ": 2.5, "effective_density_of_valence_states_at_300_K_per_cm3": 1e+20, "valence_top_at": "Γ", "distance_to_the_next_valence_band_eV": 0.16}, "ground_state": {"method": "r²SCAN+rVV10", "program": "dft", "energy_above_hull_meV_per_atom": 1, "magnetic_order": "none"}, "run_times": {"this_property": ["r²SCAN+rVV10 single point with band energies, 5 runs (9 atoms, 45 k-points): from 7 s (bands at 57 k-points) to 25 s (bands at 320 k-points) on 16 vCPUs (Intel Xeon), summing to 81 s.", "BoltzTraP2, band interpolation and Boltzmann transport (9 atoms, 9 bands, 571 irreducible k-points): 10 s on 4 vCPUs (Intel Xeon).", "Together these used 22 vCPU-minutes."]}}